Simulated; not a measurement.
{"formula": "NbFeGa", "space_group": "P-62m", "property": "magnetocrystalline anisotropy and orbital moments", "method": {"name": "r²SCAN with spin–orbit coupling, in the projected form, by second variation, summed by tetrahedra, without the spins' canting", "program": "dft", "known_error": "On 20 ferromagnetic metals in our tests, given their measured structures and orders, it had the measured easy direction for 16 and the anisotropy constant within a factor of two for 10, but another order can reverse its sign. r²SCAN has no unique form for spins that can tilt. On 60 random magnets with small cells, in the DFT code but with smearing, older PAW data and coarser k-meshes, the spin–orbit part in its multicollinear form, which we trust less, differed from the projected form's by a median of 21%, and had the other sign for 6."}, "notes": ["The anisotropy is for 0 K, and includes the dipolar energy. We haven't tested the orbital moments against measurements.", "The remaining notes are on the crystal's structure and ground state.", "r²SCAN puts the magnetic metals Cr, Fe and Co too low in energy beside many of their compounds, so one that has been made can seem unstable, most of all where that element is among its competing phases.", "r²SCAN can give a metal moments that are too large, or that the real one lacks, and can choose the wrong order."], "caution": "The crystal's structure or ground state is in some doubt; see the notes after the results.", "values": {"anisotropy_constant_MJ_per_m3": -0.54, "anisotropy_energy_meV_per_magnetic_atom": -0.15, "easy_plane_at_right_angles_to": "c", "direction_is_clear_of_the_k_point_error": true, "orbital_moments_μB": {"spins along c": {"Nb": -0.007, "Fe1": 0.057, "Fe2": 0.052}, "spins along [1 −1 0]": {"Nb": -0.003, "Fe1": 0.06, "Fe2": 0.051}}}, "structure": {"cell": {"a": 7.048, "c": 3.032}, "sites": [["Nb", "3f", 0.3777, 0, 0], ["Fe", "1a", 0, 0, 0], ["Fe", "2d", "1/3", "2/3", 0.5], ["Ga", "3g", 0.7137, 0, 0.5]], "relaxed_in": "r²SCAN", "starting_structure": "a calculated one from the Alexandria database"}, "ground_state": {"method": "r²SCAN", "program": "dft", "energy_above_hull_meV_per_atom": 142, "magnetic_order": "antiferromagnetic"}, "notes_on_the_results": {"notes": ["In the calculated order, spins are opposed in all of the Fe1–Fe1 pairs at 3.03 Å and in all of the Fe2–Fe2 pairs at 3.03 Å. An element's sites are numbered as they come in the structure. The real crystal's pattern can be another.", "Spin–orbit coupling is added to the collinear state by second variation. In r²SCAN the spin moments within atomic spheres are Nb ±0.14, Fe1 ±2.25, Fe2 ±2.00 μB.", "The spins lie in the plane at right angles to c. Along c they cost 0.146 meV per magnetic atom more, so K = −0.54 MJ/m³, to within about 0.06 from the k-points and how they are summed.", "In meV per magnetic atom, the energy along [1 −1 0] less that along c is made of −0.096 from spin–orbit coupling in second variation with smearing, −0.032 from removing the smearing and −0.018 from the dipolar fields between the atoms (without a sample's shape). Half the change in each element's spin–orbit energy is Nb −0.058, Fe −0.046, Ga +0.016. That splits what two elements cause together equally between them, and would add up to the first part if second order were exact.", "Orbital moments are means over a site's atoms, projected on orthogonalised (Löwdin) atomic orbitals, in second variation, and positive where parallel to the atom's spin.", "The dipolar part is summed over the spin density of the run without spin–orbit coupling. It leaves out each atom's field on itself, taking an atom to be all the points that lie nearest to it. With touching spheres as the atoms, it would be −0.015 meV per magnetic atom, in place of −0.018.", "In its projected form, r²SCAN sees the spin density only along the direction that is being tested, so a tilt of the spins away from that direction has no exchange field. Symmetry lets the spins cant when they lie along some of these directions. The projected form leaves out the energy of that canting, which can exceed the whole anisotropy, and reverse its sign.", "The finest k-mesh has 1,200 points. The directions' energies are summed on it by tetrahedra, which have no smearing but converge more slowly with the k-mesh. The density, the spin and orbital moments and the elements' shares have a Gaussian smearing of 0.1 eV. The PAW data and the cutoff, of 561 eV, are the defaults of the DFT code.", "The remaining notes are on the crystal's structure and ground state.", "In its magnetic order, a distortion shifts atoms by up to 0.07 Å, which is averaged out in the structure that is given."]}, "run_times": {"this_property": ["r²SCAN single point (18 atoms, 150 k-points, spin-polarised): 21 s on 8 vCPUs (Intel Xeon).", "NumPy and SciPy, dipolar sum over the spin density: 6 s on 8 vCPUs (Intel Xeon).", "r²SCAN single point with force-theorem magnetic anisotropy, continued from the converged state (18 atoms, 150 k-points, 1,200-point k-mesh for the non-self-consistent bands, spin-polarised): 6.9 min on 8 vCPUs (Intel Xeon).", "Together these used 59 vCPU-minutes."]}}